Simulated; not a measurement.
{"formula": "LiScP2O7", "space_group": "P2_1", "property": "lattice thermal conductivity", "of": {"temperature_K": 300}, "method": {"name": "the phonons' Boltzmann equation with three-phonon, four-phonon and isotope scattering, and wave-like tunnelling between branches, on forces from r²SCAN", "program": "The DFT code, phono3py 4.13 and FourPhonon 1.3, with our own scripts for the force constants", "known_error": "In our test of r²SCAN near 300 K on 44 crystals that are bonded in three dimensions, it lay typically 13% above single crystals' measured values and 50% above polycrystals', and one in ten was off by a factor of 2."}, "notes": ["The conductivity is a mean over directions, for the perfect lattice as it is at 0 K, whether or not that survives to this temperature.", "The force constants were fitted to the forces in 142 randomly displaced supercells, with Born charges found by perturbation theory with r²SCAN.", "The strongest bonds set the cubic forces' share, which says little of a loosely held atom.", "The carriers' medians are weighted by the heat that each mode carries, and that of the free path needn't be the product of the other two. These medians follow whichever modes still carry the heat, so more scattering can raise them.", "Branches are counted from the lowest at each wavevector.", "The phonons' mesh has 315 wavevectors, and a listed mode's share of the heat is that of all its equivalent wavevectors together. The modes nearest Γ also stand for the longer waves that the mesh misses, so their shares, and those of the lowest frequencies, depend on the mesh. The four-phonon rates are sampled at random, so the lifetime and share of a mode that is scattered mostly that way can be far off.", "Tunnelling between branches is in the conductivity, and is left out of the shares of the heat and of the medians.", "An element's sites are numbered in the order in which the structure lists them.", "Wavevectors q are in the reciprocal axes of the conventional cell.", "The remaining notes are on the crystal's structure and ground state.", "The gap in r²SCAN is typically 20 to 30% too narrow, by our tests."], "values": {"conductivity_W_per_m_K": 3.4, "conductivity_by_axis_W_per_m_K": {"a": 3.5, "b": 3.4, "c": 3.5}, "principal_conductivities_W_per_m_K": [2.8, 3.4, 3.9], "isotopically_pure_conductivity_W_per_m_K": 3.4, "conductivity_in_100_nm_grains_W_per_m_K": 2.4, "conductivity_by_axis_within_one_100_nm_grain_W_per_m_K": {"a": 2.6, "b": 2.4, "c": 2.5}, "frequency_below_which_heat_is_carried_in_100_nm_grains_cm-1": {"50%": 69, "90%": 238}, "percent_of_heat_by_the_lowest_three_branches_in_100_nm_grains": 70, "lattice_thermal_diffusivity_mm2_per_s": 1.6, "isochoric_heat_capacity_MJ_per_m3_K": 2.12, "heat_carriers": {"median_free_path_nm": 40, "median_speed_km_per_s": 3.4, "median_lifetime_ps": 9.8, "percent_of_heat_capacity_that_carries_half_the_heat": 0.43}, "frequency_below_which_heat_is_carried_cm-1": {"50%": 57, "90%": 171}, "percent_of_heat_by_frequency_cm-1": {"0 to 50": 47, "50 to 100": 33, "100 to 150": 8, "150 to 200": 4, "200 to 250": 2, "250 to 300": 2, "over 300": 4}, "percent_of_heat_by_branch": {"1": 27, "2": 32, "3": 21, "4": 2, "5": 1, "6": 2, "7 to 66": 15}, "modes_that_carry_the_most_heat": [{"branch": 3, "at": "q = (0, 0, 1/7)", "equivalent_wavevectors": 2, "frequency_cm-1": 47, "speed_km_per_s": 6.7, "lifetime_ps": 16, "percent_of_heat": 3.8}, {"branch": 1, "at": "q = (1/9, 0, 0)", "equivalent_wavevectors": 2, "frequency_cm-1": 28, "speed_km_per_s": 3.6, "lifetime_ps": 46, "percent_of_heat": 3.5}, {"branch": 3, "at": "q = (0, 1/5, 0)", "equivalent_wavevectors": 2, "frequency_cm-1": 49, "speed_km_per_s": 5.5, "lifetime_ps": 17, "percent_of_heat": 3.1}, {"branch": 2, "at": "q = (1/9, 1/5, 0)", "equivalent_wavevectors": 4, "frequency_cm-1": 45, "speed_km_per_s": 4.1, "lifetime_ps": 18, "percent_of_heat": 3.1}, {"branch": 2, "at": "q = (0, 1/5, 0)", "equivalent_wavevectors": 2, "frequency_cm-1": 39, "speed_km_per_s": 4.8, "lifetime_ps": 21, "percent_of_heat": 3.1}, {"branch": 1, "at": "q = (0, 0, 1/7)", "equivalent_wavevectors": 2, "frequency_cm-1": 23, "speed_km_per_s": 3.2, "lifetime_ps": 57, "percent_of_heat": 3.1}, {"branch": 1, "at": "q = (0, 1/5, 0)", "equivalent_wavevectors": 2, "frequency_cm-1": 33, "speed_km_per_s": 4.0, "lifetime_ps": 30, "percent_of_heat": 3.0}, {"branch": 2, "at": "q = (0, 0, 1/7)", "equivalent_wavevectors": 2, "frequency_cm-1": 31, "speed_km_per_s": 4.3, "lifetime_ps": 28, "percent_of_heat": 2.7}], "heat_capacity_weighted_anharmonic_linewidth_percent_of_frequency": 2.3, "cubic_forces_at_classical_thermal_displacements_percent_of_harmonic": 13, "four_phonon_percent_of_heat_carrying_phonons_scattering": 21, "tunnelling_percent_of_conductivity": 11}, "structure": {"cell": {"a": 4.942, "b": 8.392, "c": 7.066, "beta": 109.56}, "sites": [["Li", "2a", 0.1831, 0, 0.1604], ["Sc", "2a", 0.2142, 0.3543, 0.2321], ["P", "2a", 0.2086, 0.0684, 0.5782], ["P", "2a", 0.4044, 0.676, 0.0325], ["O", "2a", 0.0523, 0.5301, 0.3657], ["O", "2a", 0.1377, 0.1522, 0.3765], ["O", "2a", 0.2025, 0.8185, 0.992], ["O", "2a", 0.2419, 0.5192, 0.0145], ["O", "2a", 0.3988, 0.1974, 0.7364], ["O", "2a", 0.3914, 0.9221, 0.5838], ["O", "2a", 0.3966, 0.1762, 0.0912]], "relaxed_in": "r²SCAN", "starting_structure": "a measured one from the Crystallography Open Database"}, "ground_state": {"method": "r²SCAN", "program": "dft", "energy_above_hull_meV_per_atom": 0, "magnetic_order": "none"}, "notes_on_the_results": {"notes": ["The direction of the lowest principal value lies 35° from the normal to a and b.", "The conductivity would be 29% higher without four-phonon scattering, and unchanged in the relaxation-time approximation.", "Our own correction for the longest sound waves, which phono3py's mesh samples poorly, gives 18% of the conductivity.", "The grains' walls are taken to scatter every phonon. The conductivity in grains includes 0.38 W/(m K) of tunnelling, which was calculated again with the walls' scattering added to the modes' widths. The values by axis within one grain include tunnelling.", "Tunnelling isn't calculated again for the mean values without four-phonon scattering and with one isotope of each element, but is held at 0.38 W/(m K).", "By the fitted force constants, the lowest optical mode at Γ is 90 cm⁻¹, with 62% of its kinetic energy on O (14% on O7 and 11% on O1) and 30% on P (16% on P1 and 15% on P2); and the lowest mode of the waves that double the cell, at q = (0, 0, 1/2), is 61 cm⁻¹, moving the atoms mostly along a, with 53% of its kinetic energy on O (15% on O1), 27% on P (14% on P2 and 14% on P1) and 17% on Sc. A mode can be low because its atoms are heavy, so these shares needn't show which atom is held most loosely.", "A separate calculation of its harmonic spectrum, by frozen waves, found no imaginary mode at its own wavevectors."]}, "run_times": {"this_property": ["Drawing of randomly displaced supercells: 5 s on 4 vCPUs (AMD EPYC).", "r²SCAN single point, 130 runs: from 7 s (88 atoms, 4 k-points) to 26 s (110 atoms, 2×2×2 k-mesh) on 16 vCPUs (AMD EPYC), summing to 25 min.", "r²SCAN single point, 16 runs (66 atoms, 4 k-points): 16 to 22 s each on 4 vCPUs (AMD EPYC), summing to 4.9 min.", "r²SCAN DFPT permittivity and Born charges with their ground state (22 atoms, 40 k-points, further k-points of its own for the field's response): 17 s on 16 vCPUs (AMD EPYC).", "phono3py and FourPhonon, phonon Boltzmann transport with three-phonon scattering and randomly sampled four-phonon processes, after a fit of force constants to given forces (22 atoms, 315 three-phonon q-points): 19 min on 16 vCPUs (AMD EPYC).", "Together these used 12 vCPU-hours."]}}